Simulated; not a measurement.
{"formula": "MnRhPuO6", "space_group": "C2/c", "property": "band gap", "method": {"name": "HSE06, without phonons or spin–orbit coupling", "program": "dft", "known_error": "We have no test on such magnets, and in our tests on four magnetic dioxides of actinides HSE06 missed the measured gap by 0.3 eV on average."}, "notes": ["The least direct gap is taken within one spin.", "HSE06's band edges were sought on its k-mesh, at points where the ground state's bands lie at or near their edges, and where its own levels pointed to a narrower gap. So a place that symmetry doesn't fix is usually taken from those bands, and is only rough.", "Spin–orbit coupling, which is left out, splits a partly filled f shell, and may change this gap markedly.", "Coordinates of k are in the reciprocal axes of the conventional cell.", "The remaining notes are on the crystal's structure and ground state.", "A partly filled 5f shell has several states in r²SCAN, and a calculation can end in one that is up to 0.1 eV per atom above the lowest, with another gap and another ranking of the magnetic orders.", "r²SCAN puts the filled 5f levels of plutonium too high and the empty ones too low, so the real gap may be much wider than r²SCAN's, as it was by 1.5 to 2 eV in our tests of three dioxides.", "r²SCAN+U can choose the wrong magnetic order, or give one to a crystal that really has none.", "With a U, an order of the d orbitals can distort a crystal far more than it really does."], "caution": "Some of these results are doubtful; see the notes after them.", "structure": {"cell": {"a": 5.235, "b": 8.702, "c": 9.059, "beta": 92.46}, "sites": [["Mn", "4a", 0, 0, 0], ["Rh", "4e", 0, 0.327, 0.25], ["Pu", "4e", 0, 0.6634, 0.25], ["O", "8f", 0.1457, 0.1617, 0.1214], ["O", "8f", 0.1526, 0.4933, 0.1285], ["O", "8f", 0.1684, 0.1641, 0.6271]], "relaxed_in": "r²SCAN+U (U = 1.7 eV on Mn)", "starting_structure": "a calculated one from the Alexandria database"}, "values": {"band_gap_eV": 1.26, "gap_type": "indirect", "valence_top_at": "near k = (0.53, 0, 0.18)", "conduction_bottom_at": "near k = (0.33, 0, 0.47)", "least_direct_gap_eV": 1.33, "least_direct_gap_at": "near k = (0.48, 0, 0.2)", "band_gap_with_spin_orbit_eV": null, "sizes_of_the_largest_moments_within_atomic_spheres_μB": {"Mn": 3.37, "Pu": 2.4, "O": 0.16}}, "ground_state": {"method": "r²SCAN+U", "program": "dft", "energy_above_hull_meV_per_atom": 158, "band_gap_eV": 0.21, "band_gap_with_spin_orbit_eV": 0.2, "magnetic_order": "ferromagnetic"}, "notes_on_the_results": {"notes": ["Both edges belong to the majority spin.", "HSE06 can hold up moments and open a false gap in a compound of a 4d or 5d metal that is really a metal, as many ruthenates and molybdates are.", "HSE06 with spin–orbit coupling isn't set up here for magnets. The change that the coupling makes in r²SCAN+U would leave a gap of 1.25 eV, but what it does to this partly filled shell there needn't hold in HSE06.", "The remaining notes are on the crystal's structure and ground state.", "The crystal's relaxation began in space group P-31c with 18 atoms in the primitive cell, and didn't keep that symmetry.", "The ground state's moments on plutonium are the spins alone, without the orbital moments that spin–orbit coupling brings. The real moments on plutonium, and their order, may be quite different, or they may vanish."]}, "run_times": {"this_property": ["HSE06 single point with band energies, 3 runs (18 atoms, 32 k-points, spin-polarised): from 7.4 min (bands at 8 k-points) to 9.4 min (bands at 16 k-points) on 16 vCPUs (Intel Xeon), summing to 26 min.", "PBEsol+U single point, 6 runs (18 atoms, 18 k-points, spin-polarised): 28 to 70 s each on 4 vCPUs (Intel Xeon), summing to 4.9 min.", "PBEsol+U search for the lowest filling of the orbitals (18 atoms, 18 k-points, spin-polarised, light settings): 11 min on 4 vCPUs (Intel Xeon).", "Together these used 7.9 vCPU-hours."]}}